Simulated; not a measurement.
{"formula": "KH4F5", "space_group": "I4_1/a", "property": "Seebeck coefficient against doping and temperature", "of": {"carriers": "holes"}, "method": {"name": "Boltzmann equation at a constant relaxation time, on HSE06's bands with spin–orbit coupling", "program": "The DFT code and BoltzTraP2 26.3.1", "known_error": "In our only tests with gaps over 1 eV in r²SCAN, on three oxides and TiCoSb, whose gaps reach 2.2 eV, it fell short of all 14 measured coefficients, typically by a third. Our tests had bands that were fitted to HSE06's levels at fewer k-points."}, "notes": ["Each mass is that of one parabolic band with as many holes and the same conductivity or Seebeck coefficient.", "The values without an axis are for grains of all orientations side by side.", "While one sign of carrier conducts, the coefficient depends on how the relaxation time changes with energy, and not on its length. The second set of values has scattering in proportion to the density of states, which in doped crystals missed measurements by more, nearly always falling short, and sometimes had the wrong sign.", "Doping only moves the Fermi level in the static crystal's bands, which is crude at 10²¹ per cm³. Phonon drag and polarons are left out, and whether the crystal can be so doped or so heated isn't calculated.", "The remaining notes are on the crystal's structure and ground state.", "The gap of a halide in r²SCAN is typically 25 to 35% too narrow, by our tests."], "caution": "Some of these results are doubtful; see the notes after them.", "structure": {"origin_choice": 2, "cell": {"a": 6.215, "c": 12.791}, "sites": [["K", "4a", 0, 0.25, 0.125], ["H", "16f", 0.1218, 0.0961, 0.6885], ["F", "4b", 0, 0.25, 0.625], ["F", "16f", 0.2045, 0.4927, 0.2714]], "relaxed_in": "r²SCAN", "starting_structure": "a measured one from the Crystallography Open Database"}, "values": {"net_doping_per_cm3": [1e+18, 1e+19, 1e+20, 1e+21], "seebeck_coefficient_microvolt_per_K": {"300 K": [904, 706, 507, 309], "600 K": [962, 764, 565, 367], "900 K": [994, 796, 597, 399]}, "seebeck_coefficient_with_scattering_by_density_of_states_microvolt_per_K": {"300 K": [915, 716, 518, 321], "600 K": [987, 789, 590, 392], "900 K": [1026, 828, 630, 431]}, "seebeck_coefficient_by_axis_microvolt_per_K": {"a": {"300 K": [902, 703, 505, 306], "600 K": [957, 758, 560, 362], "900 K": [987, 788, 590, 392]}, "c": {"300 K": [null, null, null, null], "600 K": [976, 778, 580, 381], "900 K": [1012, 813, 615, 416]}}, "conductivity_over_relaxation_time_1e18_per_ohm_m_s": {"300 K": [0.00034, 0.0034, 0.034, 0.33], "600 K": [0.00022, 0.0022, 0.022, 0.21], "900 K": [0.00018, 0.0018, 0.018, 0.17]}, "conductivity_over_relaxation_time_by_axis_1e18_per_ohm_m_s": {"a": {"300 K": [0.00038, 0.0038, 0.038, 0.37], "600 K": [0.00024, 0.0024, 0.024, 0.23], "900 K": [0.00019, 0.0019, 0.019, 0.18]}, "c": {"300 K": [null, null, null, null], "600 K": [0.00018, 0.0018, 0.018, 0.17], "900 K": [0.00015, 0.0015, 0.015, 0.15]}}, "fermi_level_below_the_valence_band_top_eV": {"300 K": [-0.24, -0.18, -0.12, -0.06], "600 K": [-0.51, -0.39, -0.27, -0.15], "900 K": [-0.79, -0.61, -0.43, -0.25]}, "conductivity_mass_in_electron_masses": {"300 K": [83, 83, 84, 86], "600 K": [130, 130, 130, 130], "900 K": [160, 160, 160, 160]}, "seebeck_mass_in_electron_masses": {"300 K": [24, 24, 24, 24], "600 K": [19, 19, 19, 19], "900 K": [16, 16, 16, 16]}, "highest_power_factor_over_relaxation_time_1e10_W_per_m_K2_s": {"300 K": 3.1, "600 K": 2.9, "900 K": 2.8}, "doping_at_that_power_factor_per_cm3": {"300 K": 1e+21, "600 K": 1e+21, "900 K": 1e+21}, "seebeck_coefficient_at_that_power_factor_microvolt_per_K": {"300 K": 309, "600 K": 367, "900 K": 399}, "gap_of_these_bands_eV": 9.94}, "ground_state": {"method": "r²SCAN", "program": "dft", "energy_above_hull_meV_per_atom": 0, "magnetic_order": "none"}, "notes_on_the_results": {"notes": ["The holes are so heavy that they may hop rather than move in bands, which the calculation assumes.", "HSE06's levels were calculated at every k-point. A rough fit to them, from r²SCAN's bands, served only to choose the first of those k-points.", "The bands have a gap of 9.94 eV, against a gap of 8.49 eV in r²SCAN with spin–orbit coupling.", "Within 0.3 eV of their top, the valence bands have maxima at the zone-boundary point k = (0.5, 0.5, 0) (one valley, shared by 2 bands), at the zone-boundary point k = (0, 0, 1) (one valley, 0.01 eV lower), at Γ (one valley, shared by 2 bands, 0.03 eV lower), at Γ (one valley, 0.06 eV lower) and further off at other points. Here k is in the reciprocal axes of the conventional cell. Valleys with a barrier of under 15 meV between them count as one. Where two bands cross, the interpolation can make the crossing look like a valley.", "The sums count the calculated bands' states within 1.2 eV of the band edges, with BoltzTraP2's limit on the Fermi function's argument (fd._FD_XMAX) set to 60. For the second set, our script finds the mean squared velocity at each energy in bins of 0.005 meV, on up to eight randomly shifted k-meshes.", "BoltzTraP2 interpolated the bands from 65 k-points that symmetry leaves distinct, and misses further points near the edges by about 3 meV. As a check, the sums were repeated with those further points in the interpolation, with other random shifts. That changes the given tables of Seebeck coefficients and conductivities by 10% or less, with a coefficient's size taken as at least 86 μV/K and at most 500. Any that it changes by over 10%, or doesn't give, is null, as is an axis's coefficient wherever its conductivity is. So is any mass or power factor that rests on one, or itself changes by over 10%, or whose best doping isn't settled.", "The highest power factor is sought among the dopings of 10¹⁷ to 10²¹ per cm³ that give the coefficient the carriers' own sign, and leave the Fermi level within 0.5 eV of the gap. At 300, 600 and 900 K it is still rising at one of those limits.", "The remaining notes are on the crystal's structure and ground state.", "Its volume ends 8% smaller than in the measured structure from which it began, which is beyond the usual error."]}, "run_times": {"this_property": ["r²SCAN+SOC single point with band energies, 5 runs (20 atoms, 36 k-points): from 7 s (bands at 5 k-points) to 16 s (bands at 56 k-points) on 16 vCPUs (AMD EPYC), summing to 49 s.", "Gaussian-process model of a hybrid's correction to the bands, 4 runs: 1 to 2 s each on 4 vCPUs (AMD EPYC), summing to 5 s.", "HSE06+SOC single point with band energies, 3 runs (20 atoms, 16 k-points, light settings): from 57 s to 76 s (both of those: bands at 17 k-points) on 16 vCPUs (AMD EPYC), summing to 3.4 min.", "HSE06+SOC single point with band energies (20 atoms, 16 k-points, bands at 105 k-points, light settings): 21 min on 16 vCPUs (Intel Xeon).", "BoltzTraP2, band interpolation and Boltzmann transport, 2 runs (20 atoms, 23 bands): 72 s (65 irreducible k-points) and 72 s (105 irreducible k-points) on 4 vCPUs (AMD EPYC).", "BoltzTraP2, band interpolation and search for valleys (20 atoms, 23 bands, 65 irreducible k-points): 5 s on 4 vCPUs (AMD EPYC).", "Together these used 6.9 vCPU-hours."]}}